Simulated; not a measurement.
{"formula": "CsPbCl3", "space_group": "Pm-3m", "property": "relaxed structure and ground state", "method": {"name": "HSEsol", "program": "dft", "in_general": "The crystal is relaxed with density functional theory in a plane-wave PAW code, using HSEsol, a hybrid of PBEsol with a quarter of exact exchange at short range, with spin. DFT starts from a learned potential's guess (PET-MAD or PET-OMat) where that lies near the starting structure, and from the starting structure too where the guess goes far. A few collinear magnetic orders are tried wherever a moment survives, and the relaxation keeps the starting symmetry unless such an order lowers it. All this is at 0 K, for perfectly ordered crystals, without zero-point energy, spin–orbit coupling, a Hubbard U or long-range dispersion forces. Here r²SCAN relaxes each crystal first and searches its magnetic orders. HSEsol then relaxes it again on a coarser k-mesh, and its energy is corrected to the usual mesh by the change that r²SCAN shows between the two. In HSE06, where we tested it, that leaves an error of about 2 meV per atom in an insulator, and up to 20 in a metal. Where both functionals give a crystal no moments and a gap of over 0.15 eV, and r²SCAN shows that the coarser mesh displaces its structure, that is corrected in the same way.", "caveats": ["Spin–orbit coupling, which is left out, may narrow this gap. In our tests on 186 insulators with lead, pooled over methods from PBE and r²SCAN to hybrids and G₀W₀, it took 0.3 eV off the gap in the median, and up to 1.4.", "HSEsol keeps HSE06's screening length, which HSE06's authors chose partly by its agreement with 13 solids' measured band gaps, and this crystal may have been among them."]}, "structure": {"cell": {"a": 5.623}, "sites": [["Cs", "1a", 0, 0, 0], ["Pb", "1b", 0.5, 0.5, 0.5], ["Cl", "3c", 0, 0.5, 0.5]], "relaxed_in": "HSEsol", "starting_structure": "a calculated one from the Materials Project", "before_relaxation": {"space_group": "Pm-3m", "cell": {"a": 5.68}, "sites": [["Cs", "1a", 0, 0, 0], ["Pb", "1b", 0.5, 0.5, 0.5], ["Cl", "3c", 0, 0.5, 0.5]]}}, "values": {"volume_Å3_per_atom": 35.57, "density_g_per_cm3": 4.17, "formation_energy_eV_per_atom": -1.612, "band_gap_eV": 2.52, "least_direct_gap_eV": 2.52, "magnetic_order": "none"}, "notes_on_the_results": {"notes": ["Relaxed CsPbCl₃: space group Pm-3m, 5 atoms in the primitive cell, 35.57 Å³ per atom, 4.17 g/cm³", "Neighbours: Cs has 12 Cl at 3.98 Å [CsCl₁₂ cuboctahedron]. Pb has 6 Cl at 2.81 Å [PbCl₆ octahedron]. Cl has 2 Pb at 2.81 Å (180° apart) and 4 Cs at 3.98 Å.", "Formation energy: −1.612 eV per atom, from bcc Cs (space group Im-3m), fcc Pb (space group Fm-3m) and Cl₂ molecules.", "Magnetism: no moments.", "r²SCAN had relaxed the crystal to 36.52 Å³ per atom.", "Band gap (HSEsol): 2.52 eV, direct, at R. Spin–orbit coupling, which is left out, may narrow this gap. In our tests on 186 insulators with lead, pooled over methods from PBE and r²SCAN to hybrids and G₀W₀, it took 0.3 eV off the gap in the median, and up to 1.4. On this structure r²SCAN's gap is 2.34 eV, and direct."]}, "run_times": {"this_calculation": ["r²SCAN single point, 3 runs (5 atoms): from 2 s (32 k-points) to 5 s (54 k-points, spin-polarised) on 4 vCPUs (AMD EPYC), summing to 11 s.", "r²SCAN relaxation, 2 runs (5 atoms, 4 steps): 6 s (54 k-points) and 9 s (256 k-points) on 4 vCPUs (AMD EPYC).", "HSEsol relaxation (5 atoms, 32 k-points, 4 steps): 26 s on 16 vCPUs (AMD EPYC).", "r²SCAN single point with band energies, 2 runs (5 atoms, 54 k-points): 2 s (bands at 11 k-points) and 5 s (bands at 36 k-points) on 4 vCPUs.", "HSEsol single point (5 atoms, 54 k-points): 18 s on 16 vCPUs (Intel Xeon).", "Together these used 14 vCPU-minutes."]}}